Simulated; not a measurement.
{"series": "Permittivity and gap: anatase TiO₂ with 4 M for Ti and 2 O vacancies in 8 formula units, in the lowest arrangement found, stress-free", "what_changes": "M", "about": "These values are gathered from the members' own records, and the series may have further members that aren't given here. A pair of members is compared in the methods that have both. The methods disagree on it if two put it in opposite orders, each by more than any stated margin, and it's otherwise too close to tell if one is within that margin. Signs are counted likewise. A percentage is null where the mean size is within the margin. Agreement between methods doesn't show that they're right.", "quantities": [{"quantity": "1000 over the mean static permittivity", "methods_and_checks": ["DFT in VASP at 0 K, in small ordered cells, from structures that the learned potential PET-MAD proposed. Each functional has its own relaxations. A ferroelectric cell's permittivity is that of one frozen domain. So a dopant or strain that makes it more polar can lower it here, and yet raise it at room temperature, by bringing the Curie point nearer. No such permittivity has a check against measurements. Of the checks against measurements that bear on such cells, r²SCAN+rVV10 passed 1 and missed 3, as the members' records say. It missed the check of changes with doping and alloying. A doped cell is one arrangement in one shape of cell, either of which can decide the sign of a change."], "members": [{"member": "Al", "note": "As the cell repeats, its added Al atoms form endless rows of sites under 4 Å apart. The anatase cell is at the edge of what counts as that phase, since in r²SCAN+rVV10, PBEsol and the LDA its bonds or its shape have changed by more than the search itself allowed. Its own record lists a doubt.", "r²SCAN+rVV10": 61.7, "PBEsol": 65.5, "LDA": 68.0}, {"member": "Ga", "note": "As the cell repeats, its added Ga atoms form endless rows of sites under 4 Å apart. Its own record lists a doubt.", "r²SCAN+rVV10": 54.3, "PBEsol": 52.5, "LDA": 55.9}, {"member": "In", "note": "As the cell repeats, its added In atoms form endless rows of sites under 4 Å apart. Its own record lists a doubt.", "r²SCAN+rVV10": 73.2, "PBEsol": 71.2, "LDA": 74.2}, {"member": "La", "note": "As the cell repeats, its added La atoms form endless rows of sites under 4 Å apart. Its own record lists a doubt.", "r²SCAN+rVV10": 73.8, "PBEsol": 73.4, "LDA": 74.6}, {"member": "Sc", "note": "As the cell repeats, its added Sc atoms form endless rows of sites under 4 Å apart. Its own record lists a doubt.", "r²SCAN+rVV10": 64.7, "PBEsol": 61.9, "LDA": 65.0}, {"member": "Y", "note": "As the cell repeats, its added Y atoms form endless rows of sites under 4 Å apart. The anatase cell ends in another form in r²SCAN+rVV10 than in PBEsol and the LDA, so their values are for different structures, in which some distances differ by about 0.4 Å or more, even at one volume. Its own record lists a doubt.", "r²SCAN+rVV10": 74.1, "PBEsol": 64.9, "LDA": 62.6}], "agreement": {"margin": 0.7, "all methods": {"on_each_member's_sign": {"agree": 6, "disagree": 0}, "on_each_pair's_order": {"agree": 9, "disagree": 4, "too_close_to_tell": 2}}, "PBEsol against r²SCAN+rVV10": {"on_each_member's_sign": {"agree": 6, "disagree": 0}, "on_each_pair's_order": {"agree": 10, "disagree": 2, "too_close_to_tell": 3}, "mean_difference": -2.07, "mean_absolute_difference_as_percent_of_the_mean_size": 5.0, "mean_absolute_difference_in_changes_between_members_as_percent_of_their_mean_size": 50.3}, "LDA against r²SCAN+rVV10": {"on_each_member's_sign": {"agree": 6, "disagree": 0}, "on_each_pair's_order": {"agree": 9, "disagree": 4, "too_close_to_tell": 2}, "mean_difference": -0.25, "mean_absolute_difference_as_percent_of_the_mean_size": 5.4, "mean_absolute_difference_in_changes_between_members_as_percent_of_their_mean_size": 64.7}}}, {"quantity": "the permittivity between fields of ±1 MV/cm along the most polarisable axis", "methods_and_checks": ["DFT in VASP at 0 K, in small ordered cells, from structures that the learned potential PET-MAD proposed. Each functional has its own relaxations. Of the checks against measurements that bear on such cells, r²SCAN+rVV10 passed none and missed 1, as the members' records say. A doped cell is one arrangement in one shape of cell, either of which can decide the sign of a change."], "members": [{"member": "Al", "note": "As the cell repeats, its added Al atoms form endless rows of sites under 4 Å apart. The anatase cell is at the edge of what counts as that phase, since in r²SCAN+rVV10, PBEsol and the LDA its bonds or its shape have changed by more than the search itself allowed. Its own record lists a doubt.", "r²SCAN+rVV10": 20.4, "PBEsol": 17.9, "LDA": 16.7}, {"member": "Ga", "note": "As the cell repeats, its added Ga atoms form endless rows of sites under 4 Å apart. Its own record lists a doubt.", "r²SCAN+rVV10": 22.8, "PBEsol": 23.3, "LDA": 21.8}, {"member": "In", "note": "As the cell repeats, its added In atoms form endless rows of sites under 4 Å apart. Its own record lists a doubt.", "r²SCAN+rVV10": 15.8, "PBEsol": 16.0, "LDA": 15.3}, {"member": "La", "note": "As the cell repeats, its added La atoms form endless rows of sites under 4 Å apart. Its own record lists a doubt.", "r²SCAN+rVV10": 15.3, "PBEsol": 15.1, "LDA": 15.2}, {"member": "Sc", "note": "As the cell repeats, its added Sc atoms form endless rows of sites under 4 Å apart. Its own record lists a doubt.", "r²SCAN+rVV10": 17.3, "PBEsol": 18.0, "LDA": 17.1}, {"member": "Y", "note": "As the cell repeats, its added Y atoms form endless rows of sites under 4 Å apart. The anatase cell ends in another form in r²SCAN+rVV10 than in PBEsol and the LDA, so their values are for different structures, in which some distances differ by about 0.4 Å or more, even at one volume. Its own record lists a doubt.", "r²SCAN+rVV10": 15.9, "PBEsol": 18.9, "LDA": 19.8}], "agreement": {"margin": 0.7, "all methods": {"on_each_member's_sign": {"agree": 6, "disagree": 0}, "on_each_pair's_order": {"agree": 9, "disagree": 2, "too_close_to_tell": 4}}, "PBEsol against r²SCAN+rVV10": {"on_each_member's_sign": {"agree": 6, "disagree": 0}, "on_each_pair's_order": {"agree": 9, "disagree": 2, "too_close_to_tell": 4}, "mean_difference": 0.283, "mean_absolute_difference_as_percent_of_the_mean_size": 6.6, "mean_absolute_difference_in_changes_between_members_as_percent_of_their_mean_size": 57.9}, "LDA against r²SCAN+rVV10": {"on_each_member's_sign": {"agree": 6, "disagree": 0}, "on_each_pair's_order": {"agree": 9, "disagree": 2, "too_close_to_tell": 4}, "mean_difference": -0.267, "mean_absolute_difference_as_percent_of_the_mean_size": 8.7, "mean_absolute_difference_in_changes_between_members_as_percent_of_their_mean_size": 77.8}}}, {"quantity": "the gap, in eV", "methods_and_checks": ["DFT in VASP at 0 K, in small ordered cells, from structures that the learned potential PET-MAD proposed. Each functional has its own relaxations, but for the hybrids and any G₀W₀, which are on the r²SCAN+rVV10 structures. Of the checks against measurements that bear on such cells, HSE06 passed 1 and missed none, as the members' records say. A doped cell is one arrangement in one shape of cell, either of which can decide the sign of a change."], "members": [{"member": "Al", "note": "As the cell repeats, its added Al atoms form endless rows of sites under 4 Å apart. The anatase cell is at the edge of what counts as that phase, since in r²SCAN+rVV10, PBEsol and the LDA its bonds or its shape have changed by more than the search itself allowed. Its own record lists a doubt.", "r²SCAN+rVV10": 3.63, "PBEsol": 3.22, "LDA": 3.24, "HSE06": 4.93, "dielectric-dependent hybrid": 5.52}, {"member": "Ga", "note": "As the cell repeats, its added Ga atoms form endless rows of sites under 4 Å apart. Its own record lists a doubt.", "r²SCAN+rVV10": 3.32, "PBEsol": 2.89, "LDA": 2.9, "HSE06": 4.59, "dielectric-dependent hybrid": 4.87}, {"member": "In", "note": "As the cell repeats, its added In atoms form endless rows of sites under 4 Å apart. Its own record lists a doubt.", "r²SCAN+rVV10": 3.8, "PBEsol": 3.22, "LDA": 3.32, "HSE06": 4.92, "dielectric-dependent hybrid": 5.37}, {"member": "La", "note": "As the cell repeats, its added La atoms form endless rows of sites under 4 Å apart. Its own record lists a doubt.", "r²SCAN+rVV10": 4.58, "PBEsol": 4.12, "LDA": 4.14, "HSE06": 5.81, "dielectric-dependent hybrid": 6.43}, {"member": "Sc", "note": "As the cell repeats, its added Sc atoms form endless rows of sites under 4 Å apart. Its own record lists a doubt.", "r²SCAN+rVV10": 4.2, "PBEsol": 3.71, "LDA": 3.68, "HSE06": 5.48, "dielectric-dependent hybrid": 5.89}, {"member": "Y", "note": "As the cell repeats, its added Y atoms form endless rows of sites under 4 Å apart. The anatase cell ends in another form in r²SCAN+rVV10 than in PBEsol and the LDA, so their values are for different structures, in which some distances differ by about 0.4 Å or more, even at one volume. Its own record lists a doubt.", "r²SCAN+rVV10": 4.39, "PBEsol": 3.99, "LDA": 3.95, "HSE06": 5.69, "dielectric-dependent hybrid": 6.31}], "agreement": {"margin": 0.02, "all methods": {"on_each_member's_sign": {"agree": 6, "disagree": 0}, "on_each_pair's_order": {"agree": 14, "disagree": 1}}, "PBEsol against r²SCAN+rVV10": {"on_each_member's_sign": {"agree": 6, "disagree": 0}, "on_each_pair's_order": {"agree": 14, "disagree": 0, "too_close_to_tell": 1}, "mean_difference": -0.462, "mean_absolute_difference_as_percent_of_the_mean_size": 11.6, "mean_absolute_difference_in_changes_between_members_as_percent_of_their_mean_size": 13.0}, "LDA against r²SCAN+rVV10": {"on_each_member's_sign": {"agree": 6, "disagree": 0}, "on_each_pair's_order": {"agree": 15, "disagree": 0}, "mean_difference": -0.448, "mean_absolute_difference_as_percent_of_the_mean_size": 11.2, "mean_absolute_difference_in_changes_between_members_as_percent_of_their_mean_size": 9.2}, "HSE06 against r²SCAN+rVV10": {"on_each_member's_sign": {"agree": 6, "disagree": 0}, "on_each_pair's_order": {"agree": 14, "disagree": 0, "too_close_to_tell": 1}, "mean_difference": 1.25, "mean_absolute_difference_as_percent_of_the_mean_size": 31.4, "mean_absolute_difference_in_changes_between_members_as_percent_of_their_mean_size": 12.5}, "dielectric-dependent hybrid against r²SCAN+rVV10": {"on_each_member's_sign": {"agree": 6, "disagree": 0}, "on_each_pair's_order": {"agree": 14, "disagree": 1}, "mean_difference": 1.74, "mean_absolute_difference_as_percent_of_the_mean_size": 43.8, "mean_absolute_difference_in_changes_between_members_as_percent_of_their_mean_size": 33.1}}}]}